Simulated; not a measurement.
{"series": "on β-Si₃N₄(0001) with 6.0 NH₂ and 6.0 NH per nm²: first MCl₅ binds at N–H and loses Cl as HCl; and in this step NH₃ replaces the grafted group's Cl with NH₂, releasing HCl, helped by one NH₃ from the gas, which leaves bound to the hydrogen halide", "what_changes": "the central atom M", "about": "These values are gathered from the members' own records, and the series may have further members that aren't given here. A pair of members is compared in the methods that have both. The methods disagree on it if two put it in opposite orders, each by more than any stated margin, and it's otherwise too close to tell if one is within that margin. Signs are counted likewise. A percentage is null where the mean size is within the margin. Agreement between methods doesn't show that they're right.", "quantities": [{"quantity": "the barrier from the lowest earlier minimum on the surface to the saddle, in eV", "methods_and_checks": ["Plane-wave PAW DFT on slabs in the DFT code, with no zero-point terms. A learned potential proposed the structures, r²SCAN+rVV10 converged them, and any other method is a single point on those. This sort of step missed our check against measurements. Against 4 measured apparent activation energies, of silanes with silica's OH and of water with Al–CH₃, with zero-point terms added, r²SCAN+rVV10 was off by 0.27 eV on average (31% of their mean size), and too low in 2. On the same structures the error was 0.26 eV (30%) in HSE06-D3(BJ), 0.28 eV (33%) in rev-vdW-DF2, 0.48 eV (56%) in RPBE. Of 5 differences over 0.3 eV between those cases, r²SCAN+rVV10 had the right sign in 3, and was off by 0.45 eV (55%) on average. One reference was measured in supercritical CO₂, and one is our slope through two measured rates. No barrier of a metal precursor, or on a nitride, was checked. As a rough test of energies, one molecule's ligand exchanges in r²SCAN+rVV10 released this share of a whole cycle's measured heat, which includes the film's condensation: 72% for Al₂O₃. RPBE has no dispersion term, so can put a state that dispersion binds, as it does a large adsorbed molecule, far too high. The methods' agreement is therefore also counted without it."], "members": [{"member": "Mo", "note": "Its own record lists a doubt. Its saddle is very loose, or another motion's.", "r²SCAN+rVV10": 0.97, "HSE06-D3(BJ)": 0.94, "rev-vdW-DF2": 0.95, "RPBE": 0.92, "ωB97M-V": 1.01}, {"member": "W", "r²SCAN+rVV10": 1.12, "HSE06-D3(BJ)": 1.11, "rev-vdW-DF2": 1.06, "RPBE": 1.04, "ωB97M-V": 1.21}], "agreement": {"margin": 0.03, "all methods but RPBE": {"on_each_member's_sign": {"agree": 2, "disagree": 0}, "on_each_pair's_order": {"agree": 1, "disagree": 0}}, "all methods": {"on_each_member's_sign": {"agree": 2, "disagree": 0}, "on_each_pair's_order": {"agree": 1, "disagree": 0}}, "HSE06-D3(BJ) against r²SCAN+rVV10": {"on_each_member's_sign": {"agree": 2, "disagree": 0}, "on_each_pair's_order": {"agree": 1, "disagree": 0}, "mean_difference": -0.02, "mean_absolute_difference_as_percent_of_the_mean_size": 1.9, "mean_absolute_difference_in_changes_between_members_as_percent_of_their_mean_size": 13.3}, "rev-vdW-DF2 against r²SCAN+rVV10": {"on_each_member's_sign": {"agree": 2, "disagree": 0}, "on_each_pair's_order": {"agree": 1, "disagree": 0}, "mean_difference": -0.04, "mean_absolute_difference_as_percent_of_the_mean_size": 3.8, "mean_absolute_difference_in_changes_between_members_as_percent_of_their_mean_size": 26.7}, "ωB97M-V against r²SCAN+rVV10": {"on_each_member's_sign": {"agree": 2, "disagree": 0}, "on_each_pair's_order": {"agree": 1, "disagree": 0}, "mean_difference": 0.065, "mean_absolute_difference_as_percent_of_the_mean_size": 6.2, "mean_absolute_difference_in_changes_between_members_as_percent_of_their_mean_size": 33.3}, "RPBE against r²SCAN+rVV10": {"on_each_member's_sign": {"agree": 2, "disagree": 0}, "on_each_pair's_order": {"agree": 1, "disagree": 0}, "mean_difference": -0.065, "mean_absolute_difference_as_percent_of_the_mean_size": 6.2, "mean_absolute_difference_in_changes_between_members_as_percent_of_their_mean_size": 20.0}}}, {"quantity": "the largest rise on the whole way from the reactants to the products, any desorption included, in eV", "methods_and_checks": ["Plane-wave PAW DFT on slabs in the DFT code, with no zero-point terms. A learned potential proposed the structures, r²SCAN+rVV10 converged them, and any other method is a single point on those. This sort of step missed our check against measurements. Against 4 measured apparent activation energies, of silanes with silica's OH and of water with Al–CH₃, with zero-point terms added, r²SCAN+rVV10 was off by 0.27 eV on average (31% of their mean size), and too low in 2. On the same structures the error was 0.26 eV (30%) in HSE06-D3(BJ), 0.28 eV (33%) in rev-vdW-DF2, 0.48 eV (56%) in RPBE. Of 5 differences over 0.3 eV between those cases, r²SCAN+rVV10 had the right sign in 3, and was off by 0.45 eV (55%) on average. One reference was measured in supercritical CO₂, and one is our slope through two measured rates. No barrier of a metal precursor, or on a nitride, was checked. As a rough test of energies, one molecule's ligand exchanges in r²SCAN+rVV10 released this share of a whole cycle's measured heat, which includes the film's condensation: 72% for Al₂O₃. RPBE has no dispersion term, so can put a state that dispersion binds, as it does a large adsorbed molecule, far too high. The methods' agreement is therefore also counted without it."], "members": [{"member": "Mo", "note": "Its own record lists a doubt.", "r²SCAN+rVV10": 1.7, "HSE06-D3(BJ)": 1.66, "rev-vdW-DF2": 1.54, "RPBE": 0.92, "ωB97M-V": 1.85}, {"member": "W", "r²SCAN+rVV10": 1.48, "HSE06-D3(BJ)": 1.46, "rev-vdW-DF2": 1.33, "RPBE": 1.04, "ωB97M-V": 1.6}], "agreement": {"margin": 0.03, "all methods but RPBE": {"on_each_member's_sign": {"agree": 2, "disagree": 0}, "on_each_pair's_order": {"agree": 1, "disagree": 0}}, "all methods": {"on_each_member's_sign": {"agree": 2, "disagree": 0}, "on_each_pair's_order": {"agree": 0, "disagree": 1}}, "HSE06-D3(BJ) against r²SCAN+rVV10": {"on_each_member's_sign": {"agree": 2, "disagree": 0}, "on_each_pair's_order": {"agree": 1, "disagree": 0}, "mean_difference": -0.03, "mean_absolute_difference_as_percent_of_the_mean_size": 1.9, "mean_absolute_difference_in_changes_between_members_as_percent_of_their_mean_size": 9.1}, "rev-vdW-DF2 against r²SCAN+rVV10": {"on_each_member's_sign": {"agree": 2, "disagree": 0}, "on_each_pair's_order": {"agree": 1, "disagree": 0}, "mean_difference": -0.155, "mean_absolute_difference_as_percent_of_the_mean_size": 9.7, "mean_absolute_difference_in_changes_between_members_as_percent_of_their_mean_size": 4.5}, "ωB97M-V against r²SCAN+rVV10": {"on_each_member's_sign": {"agree": 2, "disagree": 0}, "on_each_pair's_order": {"agree": 1, "disagree": 0}, "mean_difference": 0.135, "mean_absolute_difference_as_percent_of_the_mean_size": 8.5, "mean_absolute_difference_in_changes_between_members_as_percent_of_their_mean_size": 13.6}, "RPBE against r²SCAN+rVV10": {"on_each_member's_sign": {"agree": 2, "disagree": 0}, "on_each_pair's_order": {"agree": 0, "disagree": 1}, "mean_difference": -0.61, "mean_absolute_difference_as_percent_of_the_mean_size": 38.4, "mean_absolute_difference_in_changes_between_members_as_percent_of_their_mean_size": 154.5}}}, {"quantity": "the saddle's energy from the gas, in eV", "methods_and_checks": ["Plane-wave PAW DFT on slabs in the DFT code, with no zero-point terms. A learned potential proposed the structures, r²SCAN+rVV10 converged them, and any other method is a single point on those. This sort of step missed our check against measurements. Against 4 measured apparent activation energies, of silanes with silica's OH and of water with Al–CH₃, with zero-point terms added, r²SCAN+rVV10 was off by 0.27 eV on average (31% of their mean size), and too low in 2. On the same structures the error was 0.26 eV (30%) in HSE06-D3(BJ), 0.28 eV (33%) in rev-vdW-DF2, 0.48 eV (56%) in RPBE. Of 5 differences over 0.3 eV between those cases, r²SCAN+rVV10 had the right sign in 3, and was off by 0.45 eV (55%) on average. One reference was measured in supercritical CO₂, and one is our slope through two measured rates. No barrier of a metal precursor, or on a nitride, was checked. As a rough test of energies, one molecule's ligand exchanges in r²SCAN+rVV10 released this share of a whole cycle's measured heat, which includes the film's condensation: 72% for Al₂O₃. RPBE has no dispersion term, so can put a state that dispersion binds, as it does a large adsorbed molecule, far too high. The methods' agreement is therefore also counted without it."], "members": [{"member": "Mo", "note": "Its own record lists a doubt. Its saddle is very loose, or another motion's.", "r²SCAN+rVV10": -0.38, "HSE06-D3(BJ)": -0.32, "rev-vdW-DF2": -0.25, "RPBE": 0.46, "ωB97M-V": -0.34}, {"member": "W", "r²SCAN+rVV10": -0.26, "HSE06-D3(BJ)": -0.19, "rev-vdW-DF2": -0.18, "RPBE": 0.47, "ωB97M-V": -0.16}], "agreement": {"margin": 0.03, "all methods but RPBE": {"on_each_member's_sign": {"agree": 2, "disagree": 0}, "on_each_pair's_order": {"agree": 1, "disagree": 0}}, "all methods": {"on_each_member's_sign": {"agree": 0, "disagree": 2}, "on_each_pair's_order": {"agree": 0, "disagree": 0, "too_close_to_tell": 1}}, "HSE06-D3(BJ) against r²SCAN+rVV10": {"on_each_member's_sign": {"agree": 2, "disagree": 0}, "on_each_pair's_order": {"agree": 1, "disagree": 0}, "mean_difference": 0.065, "mean_absolute_difference_as_percent_of_the_mean_size": 20.3, "mean_absolute_difference_in_changes_between_members_as_percent_of_their_mean_size": 8.3}, "rev-vdW-DF2 against r²SCAN+rVV10": {"on_each_member's_sign": {"agree": 2, "disagree": 0}, "on_each_pair's_order": {"agree": 1, "disagree": 0}, "mean_difference": 0.105, "mean_absolute_difference_as_percent_of_the_mean_size": 32.8, "mean_absolute_difference_in_changes_between_members_as_percent_of_their_mean_size": 41.7}, "ωB97M-V against r²SCAN+rVV10": {"on_each_member's_sign": {"agree": 2, "disagree": 0}, "on_each_pair's_order": {"agree": 1, "disagree": 0}, "mean_difference": 0.07, "mean_absolute_difference_as_percent_of_the_mean_size": 21.9, "mean_absolute_difference_in_changes_between_members_as_percent_of_their_mean_size": 50.0}, "RPBE against r²SCAN+rVV10": {"on_each_member's_sign": {"agree": 0, "disagree": 2}, "on_each_pair's_order": {"agree": 0, "disagree": 0, "too_close_to_tell": 1}, "mean_difference": 0.785, "mean_absolute_difference_as_percent_of_the_mean_size": 245.3, "mean_absolute_difference_in_changes_between_members_as_percent_of_their_mean_size": 91.7}}}, {"quantity": "the adsorption energy, in eV", "methods_and_checks": ["Plane-wave PAW DFT on slabs in the DFT code, with no zero-point terms. A learned potential proposed the structures, r²SCAN+rVV10 converged them, and any other method is a single point on those. This sort of step missed our check against measurements. Against 4 measured apparent activation energies, of silanes with silica's OH and of water with Al–CH₃, with zero-point terms added, r²SCAN+rVV10 was off by 0.27 eV on average (31% of their mean size), and too low in 2. On the same structures the error was 0.26 eV (30%) in HSE06-D3(BJ), 0.28 eV (33%) in rev-vdW-DF2, 0.48 eV (56%) in RPBE. Of 5 differences over 0.3 eV between those cases, r²SCAN+rVV10 had the right sign in 3, and was off by 0.45 eV (55%) on average. One reference was measured in supercritical CO₂, and one is our slope through two measured rates. No barrier of a metal precursor, or on a nitride, was checked. As a rough test of energies, one molecule's ligand exchanges in r²SCAN+rVV10 released this share of a whole cycle's measured heat, which includes the film's condensation: 72% for Al₂O₃. RPBE has no dispersion term, so can put a state that dispersion binds, as it does a large adsorbed molecule, far too high. The methods' agreement is therefore also counted without it."], "members": [{"member": "Mo", "note": "Its own record lists a doubt.", "r²SCAN+rVV10": -1.35, "HSE06-D3(BJ)": -1.26, "rev-vdW-DF2": -1.2, "RPBE": -0.46, "ωB97M-V": -1.36}, {"member": "W", "r²SCAN+rVV10": -1.37, "HSE06-D3(BJ)": -1.31, "rev-vdW-DF2": -1.24, "RPBE": -0.57, "ωB97M-V": -1.37}], "agreement": {"margin": 0.03, "all methods but RPBE": {"on_each_member's_sign": {"agree": 2, "disagree": 0}, "on_each_pair's_order": {"agree": 0, "disagree": 0, "too_close_to_tell": 1}}, "all methods": {"on_each_member's_sign": {"agree": 2, "disagree": 0}, "on_each_pair's_order": {"agree": 0, "disagree": 0, "too_close_to_tell": 1}}, "HSE06-D3(BJ) against r²SCAN+rVV10": {"on_each_member's_sign": {"agree": 2, "disagree": 0}, "on_each_pair's_order": {"agree": 0, "disagree": 0, "too_close_to_tell": 1}, "mean_difference": 0.075, "mean_absolute_difference_as_percent_of_the_mean_size": 5.5, "mean_absolute_difference_in_changes_between_members_as_percent_of_their_mean_size": null}, "rev-vdW-DF2 against r²SCAN+rVV10": {"on_each_member's_sign": {"agree": 2, "disagree": 0}, "on_each_pair's_order": {"agree": 0, "disagree": 0, "too_close_to_tell": 1}, "mean_difference": 0.14, "mean_absolute_difference_as_percent_of_the_mean_size": 10.3, "mean_absolute_difference_in_changes_between_members_as_percent_of_their_mean_size": null}, "ωB97M-V against r²SCAN+rVV10": {"on_each_member's_sign": {"agree": 2, "disagree": 0}, "on_each_pair's_order": {"agree": 0, "disagree": 0, "too_close_to_tell": 1}, "mean_difference": -0.005, "mean_absolute_difference_as_percent_of_the_mean_size": 0.4, "mean_absolute_difference_in_changes_between_members_as_percent_of_their_mean_size": null}, "RPBE against r²SCAN+rVV10": {"on_each_member's_sign": {"agree": 2, "disagree": 0}, "on_each_pair's_order": {"agree": 0, "disagree": 0, "too_close_to_tell": 1}, "mean_difference": 0.845, "mean_absolute_difference_as_percent_of_the_mean_size": 62.1, "mean_absolute_difference_in_changes_between_members_as_percent_of_their_mean_size": null}}}, {"quantity": "the reaction energy, in eV", "methods_and_checks": ["Plane-wave PAW DFT on slabs in the DFT code, with no zero-point terms. A learned potential proposed the structures, r²SCAN+rVV10 converged them, and any other method is a single point on those. This sort of step missed our check against measurements. Against 4 measured apparent activation energies, of silanes with silica's OH and of water with Al–CH₃, with zero-point terms added, r²SCAN+rVV10 was off by 0.27 eV on average (31% of their mean size), and too low in 2. On the same structures the error was 0.26 eV (30%) in HSE06-D3(BJ), 0.28 eV (33%) in rev-vdW-DF2, 0.48 eV (56%) in RPBE. Of 5 differences over 0.3 eV between those cases, r²SCAN+rVV10 had the right sign in 3, and was off by 0.45 eV (55%) on average. One reference was measured in supercritical CO₂, and one is our slope through two measured rates. No barrier of a metal precursor, or on a nitride, was checked. As a rough test of energies, one molecule's ligand exchanges in r²SCAN+rVV10 released this share of a whole cycle's measured heat, which includes the film's condensation: 72% for Al₂O₃. RPBE has no dispersion term, so can put a state that dispersion binds, as it does a large adsorbed molecule, far too high. The methods' agreement is therefore also counted without it."], "members": [{"member": "Mo", "note": "Its own record lists a doubt.", "r²SCAN+rVV10": 0.2, "HSE06-D3(BJ)": 0.25, "rev-vdW-DF2": 0.19, "RPBE": 0.27, "ωB97M-V": 0.34}, {"member": "W", "r²SCAN+rVV10": 0.1, "HSE06-D3(BJ)": 0.15, "rev-vdW-DF2": 0.09, "RPBE": 0.18, "ωB97M-V": 0.24}], "agreement": {"margin": 0.03, "all methods but RPBE": {"on_each_member's_sign": {"agree": 2, "disagree": 0}, "on_each_pair's_order": {"agree": 1, "disagree": 0}}, "all methods": {"on_each_member's_sign": {"agree": 2, "disagree": 0}, "on_each_pair's_order": {"agree": 1, "disagree": 0}}, "HSE06-D3(BJ) against r²SCAN+rVV10": {"on_each_member's_sign": {"agree": 2, "disagree": 0}, "on_each_pair's_order": {"agree": 1, "disagree": 0}, "mean_difference": 0.05, "mean_absolute_difference_as_percent_of_the_mean_size": 33.3, "mean_absolute_difference_in_changes_between_members_as_percent_of_their_mean_size": 0.0}, "rev-vdW-DF2 against r²SCAN+rVV10": {"on_each_member's_sign": {"agree": 2, "disagree": 0}, "on_each_pair's_order": {"agree": 1, "disagree": 0}, "mean_difference": -0.01, "mean_absolute_difference_as_percent_of_the_mean_size": 6.7, "mean_absolute_difference_in_changes_between_members_as_percent_of_their_mean_size": 0.0}, "ωB97M-V against r²SCAN+rVV10": {"on_each_member's_sign": {"agree": 2, "disagree": 0}, "on_each_pair's_order": {"agree": 1, "disagree": 0}, "mean_difference": 0.14, "mean_absolute_difference_as_percent_of_the_mean_size": 93.3, "mean_absolute_difference_in_changes_between_members_as_percent_of_their_mean_size": 0.0}, "RPBE against r²SCAN+rVV10": {"on_each_member's_sign": {"agree": 2, "disagree": 0}, "on_each_pair's_order": {"agree": 1, "disagree": 0}, "mean_difference": 0.075, "mean_absolute_difference_as_percent_of_the_mean_size": 50.0, "mean_absolute_difference_in_changes_between_members_as_percent_of_their_mean_size": 10.0}}}]}